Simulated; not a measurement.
{"formula": "Rb4RuO5", "space_group": "C2", "property": "magnetic ground state among collinear orders", "method": {"name": "r²SCAN", "program": "dft", "known_error": "On insulators without a U in our tests, it told rightly whether a magnet has a net moment or is an antiferromagnet in 124 of 135, missed measured ordered moments by 0.4 μB on average, and gave an order to 9 of 22 that really have none. Its competing phases and elements may have used any of our builds. Put on one zero, their energies agreed within 0.13 meV per atom in nine of ten, but about one magnetic run in fifty ended in another state."}, "notes": ["The moments are spins alone, and a site's is that within a sphere whose radius is about 0.4 of its atom's shortest bond. That holds only a third to three quarters of a 4d or 5d ion's spin.", "A label such as O1 counts that element's sites, in the structure's order."], "caution": "Some of these results are doubtful; see the notes after them.", "values": {"magnetic_order": "antiferromagnetic", "kind_of_order_is_decided_in_this_method": true, "net_moment_μB_per_formula_unit": 0.0, "site_moments_μB": {"Ru": [0.87, -0.87], "O1": [0.06, -0.06], "O3": [0.05, -0.05], "O2": [0.21, -0.21]}, "list_of_orders": [{"order": "the ground state's order (spins opposed in all of the Ru–Ru pairs at 5.92 Å, half at 6.45 Å and half at 6.74 Å)", "energy_meV_per_magnetic_atom": -2.6}, {"order": "spins opposed in none of the Ru–Ru pairs at 5.92 Å, all at 6.45 Å and none at 6.74 Å", "energy_meV_per_magnetic_atom": -2.0}, {"order": "spins opposed in none of the Ru–Ru pairs at 5.92 Å, all at 6.45 Å and all at 6.74 Å", "energy_meV_per_magnetic_atom": -1.7}, {"order": "parallel spins", "energy_meV_per_magnetic_atom": 0}]}, "structure": {"cell": {"a": 11.452, "b": 5.923, "c": 7.807, "beta": 129.66}, "sites": [["Rb", "4c", 0.1187, 0, 0.8322], ["Rb", "4c", 0.1961, 0.5454, 0.6013], ["Ru", "2a", 0, 0.4959, 0], ["O", "2a", 0, 0.1933, 0], ["O", "4c", 0.0711, 0.4989, 0.8285], ["O", "4c", 0.173, 0.6367, 0.228]], "relaxed_in": "r²SCAN", "starting_structure": "a calculated one from the Alexandria database"}, "ground_state": {"method": "r²SCAN", "program": "dft", "energy_above_hull_meV_per_atom": 20}, "notes_on_the_results": {"notes": ["By their coarse meshes of k-points, the list's energies can be several meV off.", "The crystal's relaxation began in space group I4 with 10 atoms in the primitive cell, and didn't keep that symmetry.", "The crystal lies 20 meV per atom above another structure of this formula, one built by analogy with a form of Rb₄WO₅, in space group P-1.", "Spins are opposed in all of the Ru–Ru pairs at 5.92 Å and in half at 6.45 Å. The spins form alternating (110) layers, 4.9 Å apart.", "This is the lowest state found from 16 collinear starts. The list's distances and energies, per Ru, are from rougher runs with fewer k-points, on one structure close to the final one. With the two compared states relaxed and with the full k-points, this state lies 2.6 meV per Ru below parallel spins. The list leaves out further states.", "Parallel spins gain 548 meV per Ru on leaving the crystal's symmetry, under which the electrons share a degenerate level's orbitals equally. That comes from filling some of those orbitals rather than others, together with the distortion, and mostly from the filling if the atoms hardly move. The comparison of the orders allows for it.", "Without a U, the gap in r²SCAN of a compound with moments on an open d shell can be several times too narrow.", "The ground state leaves out spin–orbit coupling, which is strong on Ru, and can change or remove the moments, and with them the order and any gap."]}}